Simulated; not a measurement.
{"formula": "Ba2CuAsP", "space_group": "Cmc2_1", "property": "optical response and colour of a metal", "method": {"name": "r²SCAN+rVV10", "program": "dft", "known_error": "In our tests on 21 metals, its reflectance near 633 nm missed the measured one by 4 percentage points in the median, but by 19 to 28 in copper, TiN and AuAl₂, and in an earlier test by 38 in VN."}, "notes": ["The spectrum is that of independent particles, without local fields or spin–orbit coupling. The free electrons' damping isn't calculated, but taken as 0.1 eV. The transitions between bands are smeared by 0.1 eV, and their lifetimes, which would smooth peaks and dips, are left out.", "A reflectance is a flat surface's at normal incidence, and the colour is that of its mirror reflection in daylight. They and ε are means over polarisations. The film is free-standing and has that mean ε, and the sunlight is AM1.5G. The sphere is far smaller than the wavelength, and a value for a range is a mean over photon energy.", "r²SCAN+rVV10 puts the filled d bands of Cu too high, so any transitions from them begin too low, in a true metal by some tenths of an eV.", "The lowest plasmon is taken as the first energy at which ε₁ rises through zero with an ε₂ under 2, or under 5 if that zero is sharp. The strongest peak of energy loss can lie far higher. Over 8 eV ε₁ often grazes zero, so the plasmon can be many eV wide, and another zero could have counted. Its energy hasn't been tested against measurement."], "caution": "The crystal's structure or ground state is in some doubt; see the notes after the results.", "values": {"unscreened_plasma_energy_of_free_electrons_eV": 2.04, "least_unscreened_plasma_energy_over_polarisations_eV": 0.63, "polarisation_of_plasmon_and_onset": "along a", "lowest_plasmon_eV": 9.45, "interband_onset_eV": null, "reflectance_percent": {"450 nm": 29, "550 nm": 28, "633 nm": 31, "650 nm": 31}, "permittivity_at_633_nm": {"ε1": 5.4, "ε2": 7.2}, "interband_ε2": {"0.5 eV": 14, "0.75 eV": 3.0, "1 eV": 4.7, "1.25 eV": 5.2, "1.5 eV": 8.4, "2 eV": 6.9, "3 eV": 6.2, "5 eV": 6.9}, "colour_CIELAB": {"L*": 61, "a*": 3, "b*": 0, "C*": 3}, "sunlight_absorbed_by_an_opaque_piece_percent": 67, "daylight_through_a_10_nm_film_percent": 53, "width_of_hyperbolic_range_eV": 0.44, "absorption_of_a_small_sphere_in_water_um2_per_um3": {"400 to 700 nm": 15, "700 to 1350 nm": 7.9}, "mean_interband_ε2_from_800_to_2500_nm": 5.9}, "structure": {"cell": {"a": 4.093, "b": 17.841, "c": 7.988}, "sites": [["Ba", "4a", 0, 0.0204, 0], ["Ba", "4a", 0, 0.2503, 0.3946], ["Cu", "4a", 0, 0.3754, 0.0807], ["As", "4a", 0, 0.3939, 0.7845], ["P", "4a", 0, 0.1397, 0.7054]], "relaxed_in": "r²SCAN+rVV10", "starting_structure": "a calculated one from the Open Quantum Materials Database"}, "ground_state": {"method": "r²SCAN+rVV10", "program": "dft", "energy_above_hull_meV_per_atom": 112, "magnetic_order": "none"}, "notes_on_the_results": {"notes": ["The free electrons' plasma energy is 2.04 eV (3.3 along a, 0.6 along b and 1.1 along c). The plasmon is given for light polarised along a, where the crystal conducts best. That polarisation's ε₁ first rises through zero at 1.34 eV, but with an ε₂ of 6.9 that is too damped to count as a plasmon. The lowest zero that is sharp, or has little loss, is the plasmon at 9.45 eV.", "Up to 8 eV, the mean ε₂ of the transitions between bands has local peaks of 8.7 at 1.5 eV and 8.3 at 4.4 eV. For light polarised along a, the ε₂ of the transitions between bands is already over 1 at 0.3 eV, the lowest energy that is looked at, so no onset is given. A clear window, in which it stays under 1 just above the plasmon, is looked for only where the plasmon lies under 5 eV.", "Between 0.5 and 5 eV, a small sphere of it in water absorbs with its most prominent peak at 1.60 eV, where its cross-section for each volume is 11 μm² per μm³ and ε is 1.6 + 5.2i for the polarisation that absorbs most. By 5 eV that cross-section has risen further, to 53. The sphere's plasmon needs ε₁ near −3.5 and a small ε₂.", "From 0.52 eV to 0.96 eV the crystal is hyperbolic: ε₁ is negative for one polarisation and positive for another, and in both larger in size than ε₂. The loss matters least at 0.72 eV, where ε is −23 + 9.1i along a, 8.9 + 1.3i along b and 8.9 + 2.0i along c. Its lower end is set by the positive ε₁, and just beyond it ε is 3.0 + 3.3i along b. Its upper end is set by the negative ε₁, and just beyond it ε is −5.6 + 5.7i along a.", "The remaining notes are on the crystal's structure and ground state.", "The crystal's relaxation moved far from the starting structure."]}, "run_times": {"this_property": ["r²SCAN+rVV10 single point with independent-particle optics (10 atoms, 240 k-points, 120-point k-mesh for the optics, 160 bands, k·p interpolation between the k-points): 60 s on 16 vCPUs (Intel Xeon)."]}}